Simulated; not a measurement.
{"formula": "Nb14WGa", "space_group": "P4/mmm", "property": "electric field gradients and quadrupole couplings", "method": {"name": "r²SCAN", "program": "dft", "known_error": "In our tests on 74 crystals, 83 quadrupole couplings of various elements lay typically 10% from the measured ones, and within 25% four times in five, though small ones can be far off."}, "notes": ["The gradients are for atoms at rest. Vzz is the tensor's principal value of largest size. A coupling is the size of eQVzz/h, for the isotope's tabulated quadrupole moment Q (Stone, IAEA, INDC(NDS)-0833, 2021). A site's number counts its element's sites in the structure's order.", "Spin–orbit coupling is left out, which can move the gradients at and beside W. In our tests it moved some heavy elements' by next to nothing, and Bi's in Bi₂Se₃ by over half.", "We haven't compared a gradient at W with measurement, so the known error doesn't cover it."], "caution": "Some of these results are doubtful; see the notes after them.", "values": {"sites": {"Nb1": {"Vzz_1e21_V_per_m2": -1.51, "asymmetry": 0.0, "isotope": "93Nb", "quadrupole_coupling_size_MHz": 11.7, "highest_NQR_line_MHz": 1.95}, "Nb2": {"Vzz_1e21_V_per_m2": 7.22, "asymmetry": 0.0, "isotope": "93Nb", "quadrupole_coupling_size_MHz": 55.9, "highest_NQR_line_MHz": 9.32}, "Nb3": {"Vzz_1e21_V_per_m2": 8.9, "asymmetry": 0.05, "isotope": "93Nb", "quadrupole_coupling_size_MHz": 68.9, "highest_NQR_line_MHz": 11.5}, "Nb4": {"Vzz_1e21_V_per_m2": null}, "Nb5": {"Vzz_1e21_V_per_m2": 3.52, "asymmetry": 0.92, "isotope": "93Nb", "quadrupole_coupling_size_MHz": 27.3, "highest_NQR_line_MHz": 4.22}, "W": {"Vzz_1e21_V_per_m2": 3.06, "asymmetry": 0.0}, "Ga": {"Vzz_1e21_V_per_m2": -0.29, "asymmetry": 0.0, "Vzz_axis": "along c", "isotope": "69Ga", "quadrupole_coupling_size_MHz": 1.19, "highest_NQR_line_MHz": 0.596}}}, "structure": {"cell": {"a": 6.561, "c": 6.584}, "sites": [["Nb", "1a", 0, 0, 0], ["Nb", "1c", 0.5, 0.5, 0], ["Nb", "2e", 0, 0.5, 0.5], ["Nb", "2f", 0, 0.5, 0], ["Nb", "8r", 0.2464, 0.2464, 0.2518], ["W", "1b", 0, 0, 0.5], ["Ga", "1d", 0.5, 0.5, 0.5]], "relaxed_in": "r²SCAN", "starting_structure": "a calculated one from the Alexandria database"}, "ground_state": {"method": "r²SCAN", "program": "dft", "energy_above_hull_meV_per_atom": 36, "magnetic_order": "none"}, "notes_on_the_results": {"notes": ["In 10²¹ V/m², Vzz comes out as +0.89 (asymmetry 0.17) at Nb4. That isn't given as a value, since it changes much with the k-points.", "At Ga, a coarser mesh of k-points changes the gradient by 10%.", "By Löwdin's projections, Ga's p orbital along the axis of Vzz holds 0.86 electrons, and the two across it 0.84 each on average. These counts move charge from anions to cations, so they compare only between sites with like neighbours, and to about 0.03 electron. In our tests an imbalance of under 0.2 electron followed the gradient poorly.", "At Nb1, Nb2, Nb3, Nb5 and W, a coarser mesh of k-points may change the gradient by up to a quarter, or by 0.04 × 10²¹ V/m² where it is small.", "Where the asymmetry is near 1, Vzz's sign and axis say little."]}, "run_times": {"this_property": ["r²SCAN single point with electric field gradients (16 atoms, 686 k-points): 12 s on 16 vCPUs (AMD EPYC).", "r²SCAN single point with electric field gradients (16 atoms, 320 k-points): 33 s on 4 vCPUs (AMD EPYC).", "r²SCAN single point (16 atoms, 686 k-points): 26 s on 16 vCPUs (AMD EPYC).", "Together these used 12 vCPU-minutes."]}}